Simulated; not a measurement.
{"film": "amorphous In–Ga–Zn oxide (In:Ga:Zn = 2:3:1)", "defect": "an oxygen vacancy", "method": "Plane-wave PAW DFT in VASP 6.6.1, with the potentials In_d, Ga_d_GW, Zn, O and H, at 450 eV, in a periodic amorphous cell of about 72 metal atoms, made self-consistent at the one k-point (¼, ¼, ¼). Each run begins with a rough one in PBEsol, which in a charged cell gives a BRMIX warning, as it starts from neutral atoms. Every run is a single point at a structure that r²SCAN relaxed in our DFT code, in a cell that a learned potential had quenched. A defect's structure is a minimum from a search about one site. It needn't be the lowest there, nor its charge the stable one. The cell has one defect for about 100 O, and a uniform background cancels any charge. Its O are matched to the perfect film's by the least movement, which also names any vacant site, and a distance from the defect is from the nearest of that site and its H. The O K edge is the absorption of X-rays by one O's 1s electron, in the dipole approximation, as the mean of three polarisations. The cell is made self-consistent, without spin, with a whole 1s electron or half of one taken from that O and from the cell, in the meta-GGA r²SCAN or LAK. With that density held, the empty levels are found at four special k-points. A line's energy is its level, plus the cost in total energy of the whole hole in the same functional, plus one constant for each method, which puts crystalline ZnO's highest peak at 537.6 eV, the median of seven published spectra, which span 1.1 eV. Lines are Gaussians, 1 eV wide at half height, and there are no vibrations or excitations of a second electron. Everything is for 528 to 548 eV. The edge is where the cross-section first reaches 0.25 Mb, the mean energy is weighted by it, and a peak is a maximum that stands out by 3% of the highest. An initial-state shift is the depth of r²SCAN's 1s level with no hole, less the mean in the perfect cell. For that, the levels of the half of the atoms that lie furthest from the defect are aligned with the perfect cell's. The O is the hydroxyl's, or at a vacancy the one within 4 Å whose level the vacancy changes most, up or down. It's compared with the O at the same site of the perfect film. A film's spectrum would be the mean over all its O. In, Ga and Zn count as bonded to O within 2.65, 2.35 and 2.5 Å, and to H within 2.45, 2.2 and 2.25, and H to O within 1.3.", "film's_making": "The film is modelled by 8 cubic, periodic and stoichiometric cells of 174 atoms, with no surface and no hydrogen of their own. A learned potential cooled each from a melt, at 10 K/ps from 1,900 to 700 K, at no pressure. r²SCAN relaxed the cells to zero pressure, though a cube keeps a shear stress of about 1 GPa, and aged them: it put a vacancy (neutral, and +2) or a proton at each O, or a hydride beside each metal atom, relaxed, undid that and relaxed again, and kept any form that was over 0.04 eV lower with no O–O or metal–metal bond. A wider search can still find lower ones. A sputtered or ALD film isn't made so, and its structure may differ.", "known_errors": "At three sites in r²SCAN with a whole hole, a 3×3×3 mesh in place of the four k-points changed the cross-section by 1% on average, and moved the edge and peaks by at most 0.1 eV, though a faint peak can come or go. No larger cell was tried, and no second code has repeated a spectrum.", "lab_check": "Six measured peaks of crystalline β-Ga₂O₃, In₂O₃ and Mg(OH)₂ were compared with our nearest ones. On the scale that we had fixed beforehand, from the highest peaks of ZnO and MgO, r²SCAN's with a whole hole were 1.0 eV off on average, or 30% of the peaks' spacing, which misses our bar of 15%. That matched different peaks of MgO, so after seeing the spectra we set the scale here on ZnO alone. On it the miss is 0.5 eV (15%) with a whole hole in either functional, which is no fresh test. Half a hole does as well on the oxides, but gives no separate first peak in the hydroxide. The heights weren't checked, and we found no measured spectrum of a film like these or of a defect.", "series": "O K edges: oxygen vacancies in amorphous In–Ga–Zn oxide (In:Ga:Zn = 2:3:1)", "cell": {"name": "cell 5, site 133", "atoms_with_no_defect": "In24 Ga36 Zn12 O102", "side_Å": 12.95, "film's_density_g/cm³": 5.81}, "charge": "0", "metals_about_the_vacant_site_in_the_perfect_film": "In2GaZn", "atoms_within_4_Å_of_the_defect_or_described_below,_by_their_numbers_in_this_cell,_xyz_in_Å": "the vacant site: 0.00 0.00 0.00; In 16: 0.62 -1.50 0.95; Ga 47: 1.90 -0.36 -1.00; Zn 68: -0.03 1.71 1.64; O 91: -1.80 -1.46 1.00; O 143: 1.15 0.32 2.29; O 105: -1.90 1.95 0.53; O 138: -2.04 -0.45 -1.84; In 10: -2.84 0.11 0.02; O 149: 0.47 3.00 0.34; O 127: 2.00 0.95 -2.29; O 81: 0.18 -3.35 -0.13; O 74: -0.72 2.44 -2.25; O 95: 3.36 -0.50 0.22; Ga 46: -1.11 3.26 -0.60; Ga 26: 3.01 0.67 1.76; O 137: 2.32 -1.84 -2.12; O 82: 3.09 2.17 0.76; Ga 39: 1.10 2.46 -2.76; O 124: 2.14 -2.85 1.76; In 15: -2.15 1.19 -3.15", "about_this_form": ["In r²SCAN this form's highest filled level lies 0.3 to 0.7 eV under the conduction edge. "], "O": "atom 91", "is": "the most changed O within 4 Å", "neighbours_(and_how_many_O_each_metal_has)": "Ga at 1.89 Å (5 O), In at 2.12 Å (5 O), In at 2.34 Å (6 O), In at 2.42 Å (4 O)", "from_the_defect_Å": 2.52, "in_the_perfect_film": "Ga at 1.83 Å (5 O), In at 2.04 Å (5 O), In at 2.18 Å (6 O)", "moved_from_there_Å": 0.33, "initial-state_shift_in_r²SCAN_eV": 0.47, "of_which_the_change_from_the_perfect_film_eV": 0.58, "absorption_in_the_perfect_film": {"cross-section_in_Mb_at_every_0.5_eV_from_528_eV": {"r²SCAN, whole hole": "0.00 0.00 0.00 0.00 0.00 0.01 0.04 0.18 0.47 0.73 0.79 0.71 0.55 0.45 0.50 0.61 0.66 0.70 0.79 0.89 0.99 0.96 0.82 0.66 0.61 0.66 0.62 0.52 0.43 0.37 0.37 0.36 0.30 0.28 0.32 0.37 0.43 0.42 0.37 0.36 0.36", "r²SCAN, half a hole": "0.00 0.00 0.00 0.00 0.00 0.02 0.07 0.21 0.47 0.74 0.87 0.79 0.59 0.49 0.50 0.54 0.57 0.66 0.78 0.93 1.12 1.16 0.99 0.85 0.88 0.89 0.82 0.71 0.57 0.51 0.48 0.42 0.36 0.35 0.39 0.46 0.48 0.44 0.43 0.43 0.39", "LAK, whole hole": "0.00 0.00 0.00 0.00 0.00 0.01 0.06 0.21 0.50 0.73 0.75 0.66 0.51 0.46 0.54 0.61 0.63 0.66 0.74 0.84 0.95 0.90 0.76 0.64 0.60 0.64 0.60 0.50 0.42 0.37 0.37 0.36 0.31 0.29 0.33 0.37 0.42 0.41 0.36 0.35 0.35"}, "peaks_in_eV_(and_Mb)": {"r²SCAN, whole hole": "532.9 (0.79), 538.1 (1.00), 540.5 (0.66), 546.2 (0.43)", "r²SCAN, half a hole": "533.1 (0.87), 538.3 (1.17), 540.2 (0.90), 545.8 (0.48)", "LAK, whole hole": "532.8 (0.76), 538.1 (0.95), 540.5 (0.64), 546.2 (0.42)"}, "edge_eV": {"r²SCAN, whole hole": 531.65, "r²SCAN, half a hole": 531.58, "LAK, whole hole": 531.57}, "mean_energy_eV": {"r²SCAN, whole hole": 538.79, "r²SCAN, half a hole": 539.05, "LAK, whole hole": 538.78}}, "absorption_with_the_defect": {"cross-section_in_Mb_at_every_0.5_eV_from_528_eV": {"r²SCAN, whole hole": "0.00 0.00 0.00 0.00 0.00 0.02 0.09 0.24 0.45 0.79 1.00 0.89 0.74 0.66 0.62 0.63 0.62 0.59 0.68 0.84 0.95 0.90 0.74 0.59 0.56 0.59 0.55 0.48 0.43 0.36 0.33 0.35 0.29 0.26 0.25 0.27 0.32 0.40 0.40 0.35 0.33", "r²SCAN, half a hole": "0.00 0.00 0.00 0.00 0.01 0.03 0.11 0.27 0.52 0.90 1.11 0.99 0.81 0.69 0.64 0.63 0.61 0.62 0.74 1.00 1.19 1.11 0.87 0.76 0.80 0.79 0.69 0.64 0.55 0.45 0.45 0.41 0.35 0.31 0.30 0.34 0.43 0.45 0.41 0.38 0.35", "LAK, whole hole": "0.00 0.00 0.00 0.00 0.00 0.03 0.13 0.27 0.48 0.82 0.96 0.81 0.68 0.64 0.63 0.63 0.59 0.56 0.66 0.80 0.91 0.86 0.69 0.55 0.55 0.59 0.55 0.47 0.42 0.37 0.33 0.34 0.29 0.26 0.25 0.27 0.32 0.40 0.39 0.35 0.32"}, "peaks_in_eV_(and_Mb)": {"r²SCAN, whole hole": "533.0 (1.01), 538.1 (0.95), 540.5 (0.59), 546.7 (0.42)", "r²SCAN, half a hole": "533.0 (1.12), 538.1 (1.20), 540.2 (0.81), 546.3 (0.45)", "LAK, whole hole": "532.9 (0.97), 538.1 (0.91), 540.5 (0.59), 546.7 (0.41)"}, "edge_eV": {"r²SCAN, whole hole": 531.52, "r²SCAN, half a hole": 531.46, "LAK, whole hole": 531.42}, "mean_energy_eV": {"r²SCAN, whole hole": 538.35, "r²SCAN, half a hole": 538.5, "LAK, whole hole": 538.34}}, "change_from_the_perfect_film_eV": {"edge": {"r²SCAN, whole hole": -0.13, "r²SCAN, half a hole": -0.12, "LAK, whole hole": -0.15}, "mean energy": {"r²SCAN, whole hole": -0.44, "r²SCAN, half a hole": -0.54, "LAK, whole hole": -0.44}}, "run_times": ["r²SCAN ground state, with core levels and field gradients, in VASP, 2 runs (173 to 174 atoms): 651 to 768 s each on 16 vCPUs (Intel Xeon).", "r²SCAN single point with a core hole, and its absorption at that density, in VASP, 2 runs (173 to 174 atoms): 1,870 to 2,367 s each on 16 vCPUs (Intel Xeon).", "r²SCAN single point with half a core hole, and its absorption at that density, in VASP, 2 runs (173 to 174 atoms): 2,261 to 3,344 s each on 16 vCPUs (AMD EPYC).", "LAK single point with a core hole, and its absorption at that density, in VASP, 2 runs (173 to 174 atoms): 1,780 to 2,138 s each on 16 vCPUs (AMD EPYC, Intel Xeon).", "LAK ground state, with core levels and field gradients, in VASP, 2 runs (173 to 174 atoms): 622 to 1,080 s each on 16 vCPUs (AMD EPYC, Intel Xeon)."]}